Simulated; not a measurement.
{"subject": "Segregation of Re to the coincidence interface of Mo(110) with bcc Ta(110)", "series": ["Guests at the coincidence interface of Mo(110) with bcc Ta(110), in which the guest changes", "Re at the interfaces of Mo (bcc), in which the other material or the faces that meet changes"], "method": "Plane-wave PAW r²SCAN, at a cutoff of 450 eV, with no spin–orbit coupling, zero-point energy or entropy. The periodic cell has 87 sites and one guest for every 0.63 nm² of the interface, 8.2 Å from its images. Its size is fixed, and its second interface, whose atoms are held, is 13.6 Å away across the Mo. The learned potential PET-MAD proposed forms at the interface from 34 starts. r²SCAN relaxed 7 of those forms, mostly the likeliest to be lowest. The perfect crystal, in a cell of 128 sites, was searched likewise. The starts had the guest both on sites and in holes, and an atom that it replaces goes to the perfect crystal. The interface has more symmetry than the whole cell, so some of the forms that were relaxed may be near copies. Only the lowest of any that match is listed. A guest beside a vacancy wasn't tried, and a large one may lie lower there. Nor was it tried on the sites of the Ta or inside that, where it may lie lower. Relaxations ran to 0.015 eV/Å, looser than the program's default, on 6 k-points with a Gaussian smearing of 0.25 eV. Each energy is a single point on 38 k-points, at a smearing of 0.15 eV, with a search for lower electronic states, extrapolated to no smearing. In those the program solves a few k-points and interpolates to the rest, which isn't its default, and the search's trials take a coarser mesh. The other cells' meshes are about as dense. The other methods are such single points on r²SCAN's lowest structures, scaled to their own volume of Mo: PBEsol (330 eV, lengths × 0.9932) and RPBE (330 eV, lengths × 1.008). Neighbours are an element's atoms up to 1.25 times as far as its nearest. A segregation energy is a form's energy less that of the guest's lowest form in the perfect crystal, so a negative one means that the interface binds it. Whether the guest would dissolve or precipitate isn't tested.", "known_errors": "In our tests on 6 cases at interfaces, twice the area moved the lowest segregation energy by 0.04 eV on average (8% of the mean size, and at most 0.11 eV), and the change in the work of separation by 0.07 eV on average (8% of the mean size, and at most 0.18 eV). Harder searches on other potentials found a form over 0.05 eV lower, in the bulk or at the interface, in none of 20 random cases, and on the faces in 4 of 20. None of those tests had a compound wire or SiO2. ", "lab_check": "Too few measurements could be compared to pass or fail our segregation energies at interfaces. Against the only one, a loosely measured enthalpy at Al's interface with Al₂O₃, r²SCAN bound the guest too weakly, by 57% of the measured size.", "clean_interface": {"method": "r²SCAN", "surface_cells_of_wire_and_partner": [9, 8], "angle_between_their_shortest_lattice_vectors_deg": 19.5, "wire_strain_percent": 0, "partner_principal_strains_percent": [1.1, 1.1], "wire_thickness_A": 13.6, "partner_thickness_A": 9.3, "wire_atoms_in_a_full_layer": 9, "wire_atoms_added_at_the_interface": 1, "wires_outer_layers": [{"atoms": 1, "spacing_from_the_partners_first_layer_A": 0.08}, {"atoms": 9, "spacing_from_the_partners_first_layer_A": 2.32}], "pairs_across_the_interface": {"Mo-Ta": {"shortest_A": 2.66, "within_3.89_A": {"pairs_per_nm2": 64.9, "mean_A": 3.0}}}, "work_of_separation_J_m2": 5.29, "parted_face": "The faces keep the interface's own arrangement or number of atoms, so they aren't both perfect.", "work_of_adhesion_against_a_perfect_face_J_m2": 5.01, "work_of_parting_one_layer_within_the_wire_J_m2": 6.02, "found_by": "learned potentials' searches over translations and the number of the wire's atoms, with the lowest forms relaxed in r²SCAN. The orientation and termination were chosen, and the interface was kept sharp."}, "doubts": ["Some of these results are doubtful; see the notes after them."], "in_the_perfect_crystal": [{"form": "in place of Mo", "r²SCAN": {"site_without_the_guest": {"neighbours": "14 Mo at a mean 2.91 Å", "Voronoi_volume_A3": 15.6}, "guest_to_neighbours_A": {"Mo": [2.72, 2.72, 2.72, 2.73, 2.73, 2.73, 2.73, 2.73, 3.14, 3.14, 3.14, 3.14, 3.14, 3.14]}, "guest_Voronoi_volume_A3": 15.6, "largest_move_of_the_host_A": 0.01, "guest_Bader_charge_e": -0.83}}], "at_the_interface": [{"form": "in place of Mo, 1.0 Å from the plane, towards the Ta (the roomiest site)", "r²SCAN": {"site_without_the_guest": {"neighbours": "4 Mo at a mean 2.96 Å and 7 Ta at a mean 2.81 Å", "Voronoi_volume_A3": 16.6}, "guest_to_neighbours_A": {"Ta": [2.65, 2.66, 2.66, 2.75, 2.75, 2.91, 3.26], "Mo": [2.66, 2.8, 3.16, 3.16]}, "guest_Voronoi_volume_A3": 16.4, "largest_move_of_the_host_A": 0.06, "guest_Bader_charge_e": -1.34, "segregation_energy_eV": -0.53}}, {"form": "in place of Mo, 1.3 Å from the plane", "r²SCAN": {"site_without_the_guest": {"neighbours": "10 Mo at a mean 2.89 Å and 4 Ta at a mean 3.02 Å", "Voronoi_volume_A3": 16.0}, "guest_to_neighbours_A": {"Mo": [2.7, 2.71, 2.71, 2.73, 2.73, 2.73, 3.13, 3.13, 3.15, 3.15], "Ta": [2.81, 2.85, 3.17, 3.17]}, "guest_Voronoi_volume_A3": 15.9, "largest_move_of_the_host_A": 0.03, "guest_Bader_charge_e": -0.98, "segregation_energy_eV": -0.22}}, {"form": "in place of Mo, 1.3 Å from the plane", "r²SCAN": {"site_without_the_guest": {"neighbours": "10 Mo at a mean 2.89 Å and 4 Ta at a mean 3.02 Å", "Voronoi_volume_A3": 16.0}, "guest_to_neighbours_A": {"Mo": [2.7, 2.7, 2.72, 2.72, 2.74, 2.74, 3.13, 3.14, 3.15, 3.15], "Ta": [2.81, 2.83, 3.12, 3.23]}, "guest_Voronoi_volume_A3": 15.8, "largest_move_of_the_host_A": 0.03, "guest_Bader_charge_e": -0.98, "segregation_energy_eV": -0.22}}, {"form": "in place of Mo, 1.3 Å from the plane", "r²SCAN": {"site_without_the_guest": {"neighbours": "10 Mo at a mean 2.89 Å and 4 Ta at a mean 3.01 Å", "Voronoi_volume_A3": 15.9}, "guest_to_neighbours_A": {"Mo": [2.7, 2.72, 2.72, 2.73, 2.73, 2.73, 3.13, 3.14, 3.14, 3.15], "Ta": [2.77, 2.78, 3.18, 3.25]}, "guest_Voronoi_volume_A3": 15.8, "largest_move_of_the_host_A": 0.02, "guest_Bader_charge_e": -0.99, "segregation_energy_eV": -0.22}}, {"form": "in place of Mo, 1.3 Å from the plane", "r²SCAN": {"site_without_the_guest": {"neighbours": "11 Mo at a mean 2.88 Å and 3 Ta at a mean 3.05 Å", "Voronoi_volume_A3": 15.9}, "guest_to_neighbours_A": {"Mo": [2.7, 2.7, 2.7, 2.73, 2.73, 2.73, 2.82, 3.13, 3.13, 3.13, 3.15], "Ta": [2.83, 3.13, 3.14]}, "guest_Voronoi_volume_A3": 15.7, "largest_move_of_the_host_A": 0.02, "guest_Bader_charge_e": -0.91, "segregation_energy_eV": -0.19}}, {"form": "in place of Mo, 3.5 Å from the plane (the tightest site)", "r²SCAN": {"site_without_the_guest": {"neighbours": "14 Mo at a mean 2.90 Å", "Voronoi_volume_A3": 15.5}, "guest_to_neighbours_A": {"Mo": [2.71, 2.71, 2.72, 2.72, 2.72, 2.72, 2.72, 2.72, 3.12, 3.13, 3.14, 3.14, 3.14, 3.14]}, "guest_Voronoi_volume_A3": 15.5, "largest_move_of_the_host_A": 0.02, "guest_Bader_charge_e": -0.81, "segregation_energy_eV": -0.06}}], "lowest_form": {"segregation_energy_eV": {"r²SCAN": -0.53, "PBEsol": -0.47, "RPBE": -0.49}, "agreement": "The methods agree on the sign. In r²SCAN, PBEsol and RPBE the interface binds the guest. They span 0.06 eV, or 11% of the largest."}, "cohesion": {"method": "The cell is parted between its two materials by 13 Å of vacuum, with a dipole correction, and relaxed. The change in the work of separation is the guest's energy on the faces less that in its lowest form at the interface (Rice and Wang's measure), so a positive one strengthens it and a negative one embrittles it. This is ideal brittle parting, with no plasticity, and it matters only as far as the guest gathers there. r²SCAN relaxed 5 of the potential's forms on the faces. The two materials stay joined at the cell's second interface.", "lab_check": "This sort missed its lab check, of the sign of a guest's effect on adhesion. With the guest in the lowest form that counted on either face, r²SCAN (in some cases r²SCAN+rVV10) had the right sign in 12 of 13 cases where it lowers a measured adhesion, and in 6 of 11 where it raises one (3 of 11 before we found values on oxides' faces unsound, and stopped counting them). With the guest kept on the wire's face those were 9 of 13 and 9 of 11. Most of the measurements are loose, and a bare face can be far more reactive than a real one.", "doubts": ["Some of these results are doubtful; see the notes after them."], "with_the_guest_on_the_face_of_the_wire": {"form": "in place of Mo, 1.8 Å beneath the outermost plane of the face of Mo, which is only of adatoms", "r²SCAN": {"site_without_the_guest": {"neighbours": "7 Mo at a mean 2.68 Å"}, "guest_to_neighbours_A": {"Mo": [2.38, 2.66, 2.68, 2.72, 2.72, 2.72, 2.72]}, "guest_Voronoi_volume_A3": 18.3, "largest_move_of_the_host_A": 0.06, "guest_Bader_charge_e": -0.71, "change_in_work_function_eV": -0.07, "segregation_energy_eV": -0.21}, "change_in_work_of_separation_eV_per_guest": {"r²SCAN": 0.31, "PBEsol": 0.27, "RPBE": 0.28}, "at_this_coverage": {"r²SCAN": {"J_m2": 0.08, "percent_of_the_clean_work": 1.5}}, "agreement": "The methods agree on the sign. In r²SCAN, PBEsol and RPBE it raises the work of this parting, which isn't the easiest. They span 0.04 eV, or 13% of the largest."}, "with_the_guest_on_the_face_of_the_other_material": {"form": "1.6 Å beyond the outermost plane of the face of Ta, with one Mo site left empty on the other face", "r²SCAN": {"site_without_the_guest": {"neighbours": "4 Mo at a mean 2.58 Å"}, "guest_to_neighbours_A": {"Ta": [2.44, 2.45, 2.75, 2.75]}, "largest_move_of_the_host_A": 0.15, "guest_Bader_charge_e": -1.06, "change_in_work_function_eV": -0.5, "segregation_energy_eV": -0.26}, "change_in_work_of_separation_eV_per_guest": {"r²SCAN": 0.27, "PBEsol": 0.4, "RPBE": 0.24}, "at_this_coverage": {"r²SCAN": {"J_m2": 0.07, "percent_of_the_clean_work": 1.3}}, "agreement": "The methods agree on the sign. In r²SCAN, PBEsol and RPBE it raises the work of separation of the interface. They span 0.16 eV, or 40% of the largest."}, "notes_on_the_results": {"doubts": ["The site that is left empty held a loosely bound atom. The value with the guest on the Ta includes that gain, while those of guests that leave no site empty don't."]}}, "structure": {"about": "The lowest form at the interface, relaxed in r²SCAN, in Å, from the guest outwards. The interface is normal to z.", "cell": [[8.186, 0.0, 0.0], [-2.729, 7.718, 0.0], [-0.627, 1.257, 22.919]], "atoms": "Re 0.00 0.00 0.00; Ta 0.55 0.75 2.48; Mo -0.84 -1.18 -2.23; Ta -0.80 2.53 0.09; Ta 2.66 0.08 0.10; Ta -2.74 0.19 0.06; Ta 1.09 -2.52 0.06; Mo 0.98 1.38 -2.23; Ta -1.68 -2.37 0.04; Mo 1.90 -1.19 -2.23; Mo -1.76 1.39 -2.23; Ta 1.88 2.65 0.16; Ta -2.17 -0.45 2.61; Ta 0.29 -2.23 2.60; Ta -2.25 2.54 2.60; Ta 3.16 -1.29 2.62; Mo 0.08 -3.77 -2.22; Mo -3.58 -1.18 -2.22; Ta 0.34 3.61 2.55; Mo 0.08 0.11 -4.44; Ta 3.31 1.53 2.55; Ta -3.60 2.75 0.11; Ta 3.80 -2.48 0.11; Ta -2.38 -3.36 2.55; Ta -0.92 -1.32 4.84; Mo -2.66 -3.76 -2.23; Mo -2.65 0.10 -4.44; Mo 0.98 -2.47 -4.44; Ta -0.90 1.58 4.84; Ta 1.83 -0.35 4.84; Mo -4.50 1.40 -2.23; Mo 2.82 -3.78 -2.23; Mo -0.83 2.68 -4.44; Mo 2.80 0.11 -4.44; Mo -1.75 -2.47 -4.44; Mo 1.90 2.68 -4.46; Ta 1.81 2.53 4.85; Ta -3.62 0.61 4.87; Ta 1.76 -3.25 4.87; Mo -3.56 2.68 -4.44; Mo 3.71 -2.46 -4.44; Mo -0.83 -1.18 -6.67; Mo 0.99 1.40 -6.66; Ta 4.50 -2.29 4.87; Ta -3.68 3.49 4.86; Mo 1.89 -1.17 -6.67; Mo -1.74 1.40 -6.67; Ta 0.56 0.51 7.13; Ta -2.21 -0.27 7.16; Ta 0.35 -2.38 7.16; Mo -3.56 -1.18 -6.67; Mo 0.08 -3.75 -6.67; Ta 3.16 -1.33 7.14; Ta 0.38 3.39 7.16; Ta -2.30 2.53 7.19; Ta 3.22 1.67 7.16; Mo -2.65 -3.75 -6.66; Mo -4.47 1.39 -6.67; Mo 2.80 -3.75 -6.67; Ta -2.42 -3.17 7.13; Mo 0.07 0.12 -8.90; Mo -2.65 0.11 -8.90; Mo 0.99 -2.46 -8.90; Mo -0.83 2.69 -8.89; Mo 2.81 0.12 -8.90; Mo -1.74 -2.46 -8.90; Mo 1.90 2.68 -8.91; Mo -0.62 1.43 9.51; Mo 0.35 -1.13 9.59; Mo 2.12 1.37 9.59; Mo -2.35 -1.26 9.59; Mo -3.55 2.68 -8.90; Mo 3.72 -2.46 -8.90; Mo -3.29 1.34 9.55; Mo 3.09 -1.19 9.73; Mo -1.43 3.98 9.55; Mo 1.34 3.96 9.59; Mo -4.11 3.89 9.51; Mo -0.84 -1.16 -11.10; Mo 0.98 1.41 -11.11; Mo 1.86 -1.14 -11.12; Mo -1.74 1.40 -11.14; Mo -3.56 -1.17 -11.11; Mo 0.10 -3.74 -11.11; Mo -2.61 -3.77 -11.12; Mo -4.46 1.39 -11.11; Mo 2.81 -3.74 -11.11"}, "notes_on_the_results": {"doubts": ["One added Mo atom has entered the first layer of Ta, so this interface isn't quite sharp, and further mixing wasn't tried."]}, "run_times": ["relaxations with the learned potential PET-MAD, which propose the guest's sites, 3 runs (87 to 128 atoms): 66 to 117 s each on 16 vCPUs (AMD EPYC).", "r²SCAN relaxation, 20 runs (87 to 129 atoms): 177 to 2,216 s each on 8 vCPUs (AMD EPYC, Intel Xeon).", "r²SCAN single point, with a search for lower electronic states, in the DFT code (128 atoms): 340 s on 16 vCPUs (AMD EPYC).", "r²SCAN single point, with a search for lower electronic states, in the DFT code, 2 runs (87 to 128 atoms): 40 to 54 s each on one H200.", "PBEsol stresses of the perfect crystal, for its lattice, in the DFT code (1 atoms): 5 s on 16 vCPUs (AMD EPYC).", "PBEsol single point, with a search for lower electronic states, in the DFT code (128 atoms): 28 s on one H100.", "PBEsol single point, with a search for lower electronic states, in the DFT code (128 atoms): 21 s on one H200.", "RPBE stresses of the perfect crystal, for its lattice, in the DFT code (1 atoms): 4 s on 16 vCPUs (AMD EPYC).", "RPBE single point, with a search for lower electronic states, in the DFT code (128 atoms): 21 s on one H200.", "RPBE single point, with a search for lower electronic states, in the DFT code (128 atoms): 17 s on one H100.", "r²SCAN single point, with a search for lower electronic states, in the DFT code, 8 runs (87 atoms): 850 to 3,712 s each on 8 vCPUs (AMD EPYC, Intel Xeon).", "PBEsol single point, with a search for lower electronic states, in the DFT code, 5 runs (87 atoms): 369 to 1,399 s each on 8 vCPUs (AMD EPYC, Intel Xeon).", "RPBE single point, with a search for lower electronic states, in the DFT code, 5 runs (87 atoms): 516 to 1,343 s each on 8 vCPUs (Intel Xeon).", "r²SCAN single point, with a search for lower electronic states, in the DFT code, in which at least one calculation stopped for want of memory, 3 runs (87 atoms): 159 to 2,020 s each on 8 vCPUs (AMD EPYC, Intel Xeon).", "r²SCAN single point, with a search for lower electronic states, in the DFT code, 2 runs (87 atoms): 67 to 90 s each on one H100."]}